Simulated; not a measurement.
{"formula": "TiGe2O6", "space_group": "C2/c", "property": "point defect", "of": {"defect": "Sb on Ge's site"}, "method": {"name": "r²SCAN supercell at one k-point, searched from several starting structures in PBEsol, corrected for its size, and set against HSE06's band edges", "program": "VASP 6.6.1, with our DFT code for the band edges and the permittivity, and pydefect 0.10.1 for the correction"}, "notes": ["Charges from +1 to −1 were calculated, in a supercell of 72 atoms whose images lie 10.0 Å apart. There, at one mean-value k-point, away from Γ, VASP relaxed ten defect structures with PBEsol, and then, with r²SCAN, the best at each charge that the defect held. A relaxation stops, often at its first step in the second functional, once it is predicted to gain under 4 meV more in the first or 8 meV in the second, and that gain is counted. One that runs out of steps may have up to 50 meV left. The size correction (after Kumagai and Oba) uses a static permittivity of 9.3 to 13.0 by axis.", "Only the nearest neighbours are listed, so longer bonds may be left out.", "The remaining notes are on the crystal's structure and ground state.", "In a wide-gap oxide of Ti, V, Nb, Ta, Mo or W, the gap in r²SCAN is typically 0 to 15% below the measured edge of absorption, by our tests."], "caution": "Some of these results are doubtful; see the notes after them.", "structure": {"cell": {"a": 9.969, "b": 8.89, "c": 5.554, "beta": 109.84}, "sites": [["Ti", "4e", 0, 0.1019, 0.25], ["Ge", "8f", 0.2049, 0.4139, 0.2572], ["O", "8f", 0.1075, 0.0681, 0.6251], ["O", "8f", 0.1346, 0.5232, 0.4444], ["O", "8f", 0.1418, 0.23, 0.2448]], "relaxed_in": "r²SCAN", "starting_structure": "a calculated one from the Materials Project"}, "values": {"stable_charges": null, "transition_levels": null}, "ground_state": {"method": "r²SCAN", "program": "our DFT code", "energy_above_hull_meV_per_atom": 51, "magnetic_order": "none"}, "notes_on_the_results": {"notes": ["The band edges are HSE06's, by our DFT code, 5.1 eV apart. Aligned by the mean electrostatic potential, HSE06's valence-band top lies 0.80 eV below r²SCAN's, and its conduction-band bottom 0.53 eV above r²SCAN's, whose gap is 3.80 eV with the supercell's settings. Unless it is said below, a deep level stays put while those edges move, so its depth changes by that edge's shift.", "The defect's levels aren't settled, since at a charge of +1, 0 and −1 the whole cell rearranged. Started from the same rearrangement, the perfect supercell gains nothing that matters in PBEsol, so the rearrangement is the defect's own, and reaches too far for this cell.", "The study goes on without counting those runs of the defect, so none of the numbers below is settled. That leaves no calculated state at a charge of −1, though one there may be stable. It may lie far lower, so any formation energy below may be far too high, and any charge beyond those that were calculated is a guess. As the Fermi level rises through the gap, the defect's charge goes from +1 to 0. (+1/0) lies 3.28 eV above the valence-band top and 1.85 eV below the conduction-band bottom: its electron traps itself on and around one Sb (one with 5 O neighbours). That comes from the closed shell's own orbital, counted from the band edge, which avoids the self-interaction that spreads such a carrier. This level moves with that edge, so HSE06's shift is no part of its depth. In our tests an electron that spreads this far over its neighbours came out up to 1 eV deeper than in HSE06, where that charge often wasn't stable.", "At a charge of +1, it has 4 O at 1.84 to 1.91 Å, where Ge had 4 O at 1.73 to 1.77 Å, and lies 0.4 Å off the site. At a charge of 0 the defect has the trapped electron. 28% of its orbital is on one Sb, with 36% in all on two O and 7% on one Ti nearby. The Sb's 5 bonds to O, of 1.84 to 2.39 Å, lengthen by between 0.03 and 1.25 Å. At one O, the angle between its two bonds closes from 128° to 117°. A bond breaks between one Ge and one O, which part from 2.14 to 2.84 Å.", "Formation energy, not settled: 0.60 eV with the Fermi level in mid-gap (−1.96 eV at the valence-band top and 1.32 eV at the conduction-band bottom), under the conditions of growth that favour the defect most, with chemical potentials, counted from the elements at 0 K, of −2.30 eV for Sb and −3.25 eV for Ge, in equilibrium with solid GeO₂ from the Materials Project and solid SbO₂ from the Materials Project. Where the energy is below zero, the defect would form until it had moved the Fermi level. These energies put the crystal 51 meV per atom above its competing phases of other formulas, so it is taken as level with them, which narrows the chemical potentials' range or fixes them.", "At a charge of 0 the defect can capture a hole from the valence-band top, which frees 3.28 eV. Its luminescence isn't settled, since its levels aren't, so these numbers are only for information. The atoms then move, by 15.7 amu^½ Å in mass-weighted distance, and give 1.20 eV to phonons, so the emission peaks at 2.08 eV. Of that relaxation, 0.38 eV is the correction for the cell's size, mostly for the ions' polarisation beyond it. The motion and its forces are only those within the cell. By the forces that set off that motion, the phonons' mean energy is 72 meV, and so the Huang–Rhys factor is 17. That makes the band 0.69 eV wide at half its height in the cold, and 0.74 eV at 300 K. The two states' parabolas cross 0.90 eV up, which is the classical barrier to capture without light. Any error in HSE06's gap passes into these energies.", "At a charge of +1, 0 and −1 at least one starting structure didn't settle, or rearranged the whole cell, and is left out.", "These further numbers aren't settled. States at a charge of +1, 0 and −1 aren't counted, since the whole cell rearranged. If they are counted, then by r²SCAN's own states, at +1, 0 and −1, without the trapped one, (+1/−1) lies 1.40 eV below the conduction-band bottom, and the uncounted state at a charge of 0 misses being stable by 0.19 eV. The formation energy in mid-gap is then 0.13 eV, under the conditions of growth that favour the defect most.", "The remaining notes are on the crystal's structure and ground state.", "The crystal's relaxation moved far from the starting structure."], "on_the_method": {"known_error": "Twenty donors' levels were 0.15 eV from measured ones on average, but the seven deeper than 0.1 eV were 0.4 off and the worst 1.4; formation energies were 0.5 eV off for Schottky and Frenkel pairs, nearly all in halides, and a like calculation of neutral oxygen vacancies was 0.8 eV off."}}, "run_times": {"this_property": ["Our DFT code, r²SCAN single point (18 atoms, 36 k-points): 6 s on 4 vCPUs (AMD EPYC).", "Our DFT code, HSE06 single point with band energies (18 atoms, 30 k-points, bands at 3 k-points): 42 s on 16 vCPUs (AMD EPYC).", "Our DFT code, r²SCAN single point with band energies (18 atoms, 90 k-points, bands at 4 k-points): 39 s on 4 vCPUs (AMD EPYC 7R43).", "Our DFT code, r²SCAN DFPT Γ-point phonons, permittivity and Born charges with their ground state (18 atoms, 36 k-points, further k-points of its own for the field's response): 60 s on 16 vCPUs (Intel Xeon).", "pydefect, finite-size charge corrections, 17 runs: 1 to 4 s each on 4 vCPUs, summing to 35 s.", "Its runs, timed or not, include those on the perfect crystal, and any on an element, but not those behind its hull of competing phases."]}}